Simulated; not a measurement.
{"molecule": "MgH(iPr)", "what": "The cross section and rate for the ionisation of hydrido(isopropyl)magnesium by electrons, with its polarisability, in the gas", "formula": "C3H8Mg", "ligands": {"iPr": "isopropyl"}, "about": "Each species is calculated as one molecule in vacuum, in its lowest form found. Molecules are chosen to fill series, and some have never been made.", "series": ["The ions of MH(iPr), in the gas", "The ions of Mg(iPr)X, in the gas", "The ions of MgHX, in the gas", "The ions of MgH₂₋ₙ(iPr)ₙ, in the gas"], "method": {"structure": "The lowest form found of the neutral, a singlet, from starts that the learned potential OrbMol-v2 proposed. It was relaxed in ωB97X-D3(BJ), in PySCF.", "cross_section": "The binary-encounter-Bethe (BEB) model of Kim and Rudd (Phys. Rev. A 50, 3954), a formula with no fitted constant, on the binding and kinetic energies of Hartree–Fock orbitals from PySCF 2.15.1. Those are in def2-TZVP. The level with the largest share (98%) of the orbital that ωB97X-D3(BJ)'s ion lacks is moved to ωB97M-V's vertical ionisation energy, as is any that lies above that, and the others keep Hartree–Fock's energies, which are often too deep. The rates depend strongly on those levels, so they're rougher than the peak. It's the total over all the ions that a collision gives, but leaves out excitation followed by autoionisation. Orbitals of like energies are listed together. Atoms beyond Ne have that basis uncontracted, and SBKJC core potentials, after Huo and Kim (Chem. Phys. Lett. 319, 576). Ionisation from those cores is left out.", "on_G₀W₀'s_levels": "The same sum, on ωB97X-D3(BJ)'s orbitals in that basis, with their binding energies from PySCF's G₀W₀ (density-fitted, by analytic continuation), and with no level moved. Each estimates a band of the photoelectron spectrum, without spin–orbit coupling, though beyond about 20 eV a real band often breaks up into satellites. Levels that DFT puts deeper than 40 eV only keep DFT's energies, and are marked so. A level's make-up is Löwdin's, in the free atoms' orbitals.", "dipole_and_polarisability": "ωB97M-V without its VV10 term, in PySCF, with all electrons in x2c-TZVPPall and diffuse functions. The polarisability is the electronic part alone, from the dipole in small static fields."}, "checks_against_measurements": ["On 13 measured peak cross sections of main-group molecules (etchants, CO2 and halides of Si, Ga, Ge and Sn), BEB on Hartree–Fock's levels is off by a mean of 1.54 Å² (20.6%), and it misses the limits that were set beforehand (20% in values, 50% in their differences, and 85% of those with the right sign). Its mean signed error is -9.8%, and its largest is 3.71 Å². Its differences between related molecules are 38% off, and 10 of the 11 that are clearly not zero have the right sign. On those 13, BEB on G₀W₀'s levels is off by 22.7%, and misses the limits too. On 7 more (alcohols, oxides of nitrogen and C2H2), which are too few to judge, the two are off by 12.5% and 20.6%, or 16.1% and 19.5% with a rough value for SiMe4.", "The rates, and the cross sections away from the peak, aren't checked.", "On 240 measured photoelectron bands up to 20 eV, of 50 small closed-shell molecules with no metal (matched in order), G₀W₀ is off by a mean of 0.24 eV (1.6%) and at most 1.0 eV, which passes the limit of 3% that was set beforehand. On 58 measured first bands of closed shells, many with heavy atoms, G₀W₀ is off by a mean of 0.15 eV (1.3%) and at most 0.5 eV, which passes the limit of 3% that was set beforehand. Radicals' aren't checked.", "On 16 measured polarisabilities (of hydrides, halides, three metallocenes and OsO4), ωB97M-V is off by a mean of 0.31 Å³ (3.6%), which passes the limit of 6% that was set beforehand, as do its trends. It had no case like this one, so this counts as unchecked."], "vertical_ionisation_energy_eV": {"ωB97M-V": 8.22, "PBE0-D3(BJ)": 8.0, "r²SCAN-D4": 7.85, "B2GP-PLYP-D3(BJ)": 8.15, "CCSD(T)": 8.25}, "Hartree–Fock_orbitals_[binding_eV,kinetic_eV,electrons]": [[8.8, 25.6, 2, "moved to the ionisation energy"], [10.9, 10.5, 2], [12.4, 29.7, 2], [12.5, 34.0, 2], [14.1, 26.8, 2], [14.6, 27.3, 2], [15.7, 23.5, 2], [16.1, 24.2, 2], [20.7, 33.0, 2], [24.8, 34.6, 2], [27.9, 34.0, 2], [304.7, 435.9, 6]], "BEB_cross_section_Å²": {"10 eV": 0.437, "12 eV": 1.09, "15 eV": 2.63, "20 eV": 5.53, "30 eV": 9.25, "50 eV": 11.9, "70 eV": 12.1, "100 eV": 11.4, "200 eV": 8.68, "500 eV": 4.92, "1000 eV": 2.94}, "its_peak": {"eV": 64, "Å²": 12.1}, "BEB_rate_coefficient_for_Maxwellian_electrons_m³_per_s": {"kT = 2 eV": {"value": 6e-16, "with_the_methods'_highest_and_lowest_ionisation_energies": [5.9e-16, 7.3e-16]}, "kT = 3 eV": {"value": 3.9e-15, "with_the_methods'_highest_and_lowest_ionisation_energies": [3.8e-15, 4.4e-15]}, "kT = 5 eV": {"value": 2.1e-14, "with_the_methods'_highest_and_lowest_ionisation_energies": [2.1e-14, 2.3e-14]}, "kT = 10 eV": {"value": 9.7e-14, "with_the_methods'_highest_and_lowest_ionisation_energies": [9.7e-14, 1e-13]}}, "on_G₀W₀'s_levels": {"G₀W₀_levels_[binding_eV,kinetic_eV,electrons,make-up]": [[8.4, 26.3, 2, "63% C 2p, 29% H 1s"], [10.6, 10.7, 2, "65% H 1s, 28% Mg 3s"], [11.8, 30.2, 2, "58% C 2p, 39% H 1s"], [11.8, 34.6, 2, "77% C 2p, 21% H 1s"], [13.4, 27.4, 2, "59% C 2p, 38% H 1s"], [13.8, 28.1, 2, "67% C 2p, 29% H 1s"], [14.7, 23.7, 2, "66% C 2p, 29% H 1s"], [15.1, 24.7, 2, "68% C 2p, 27% H 1s"], [18.5, 33.8, 2, "33% C 2s, 33% C 2p"], [22.0, 35.6, 2, "49% C 2s, 35% H 1s"], [24.2, 34.7, 2, "64% C 2s, 26% H 1s"], [278.8, 435.5, 6, "99% C 1s", "DFT's"]], "BEB_cross_section_Å²": {"10 eV": 0.362, "12 eV": 1.11, "15 eV": 2.92, "20 eV": 6.14, "30 eV": 10.2, "50 eV": 12.8, "70 eV": 13.1, "100 eV": 12.3, "200 eV": 9.27, "500 eV": 5.24, "1000 eV": 3.13}, "its_peak": {"eV": 63, "Å²": 13.1}, "BEB_rate_coefficient_for_Maxwellian_electrons_m³_per_s": {"kT = 2 eV": 6e-16, "kT = 3 eV": 4.1e-15, "kT = 5 eV": 2.3e-14, "kT = 10 eV": 1.1e-13}, "agreement": "Its first level, at 8.42 eV, is 2% above ωB97M-V's vertical ionisation energy. Its peak is 8% above that on Hartree–Fock's levels, and its rate at kT = 3 eV is 6% above theirs."}, "in_ωB97M-V": {"dipole_moment_D": 0.53, "mean_polarisability_Å³": 10.6}, "atoms_in_ωB97X-D3(BJ)_Å": "Mg 0.000 0.000 0.000; H -0.394 -0.281 1.639; C 2.016 0.438 -2.233; C 0.497 0.368 -2.010; C -0.172 1.639 -2.555; H 2.265 0.618 -3.289; H 2.472 1.257 -1.664; H 2.526 -0.485 -1.936; H 0.119 -0.479 -2.601; H 0.085 1.815 -3.611; H -1.265 1.597 -2.494; H 0.148 2.533 -2.006", "run_times": ["ωB97X-D3(BJ) relaxations of a neutral species, with its vibrations, and its single points in four functionals and with spin–orbit coupling, and its ions at that structure, its Hartree–Fock orbitals and its dipole in small fields, in PySCF (12 atoms): 380 s on 4 vCPUs (Intel Xeon).", "ωB97X-D3(BJ) single points of a neutral and its cation, with the neutral's Hartree–Fock orbitals and G0W0 levels, in PySCF (12 atoms): 31 s on 4 vCPUs (AMD EPYC)."]}